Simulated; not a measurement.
{"formula": "ZrRuPdIn", "space_group": "F-43m", "property": "plasma frequency and Fermi velocity", "method": {"name": "r²SCAN", "program": "The DFT code and BoltzTraP2 26.3.1", "known_error": "In our tests on 28 metals, its plasma frequencies missed the measured ones by 13% in the median and were mostly too high, most of all in the magnets Fe and FeSn, at 1.7 and 2.6 times the measured."}, "notes": ["BoltzTraP2 interpolated the bands from 104 irreducible k-points. The sums over the Fermi surface are at 300 K, without spin–orbit coupling. The plasma frequency is Drude's, unscreened. All electrons are taken to have one mean free path λ, which isn't calculated. Correlations that make electrons heavier are left out."], "structure": {"cell": {"a": 6.515}, "sites": [["Zr", "4a", 0, 0, 0], ["Ru", "4c", 0.25, 0.25, 0.25], ["Pd", "4d", 0.75, 0.75, 0.75], ["In", "4b", 0.5, 0.5, 0.5]], "relaxed_in": "r²SCAN", "starting_structure": "a calculated one from the Alexandria database"}, "values": {"plasma_frequency_eV": 4.51, "rms_fermi_velocity_1e5_m_per_s": 4.24, "resistivity_times_mean_free_path_1e-16_ohm_m2": 10.9}, "ground_state": {"method": "r²SCAN", "program": "dft", "energy_above_hull_meV_per_atom": 85, "magnetic_order": "none"}, "notes_on_the_results": {"notes": ["On their own k-mesh, these sums have 0.75 states per eV and atom at the Fermi level."]}, "run_times": {"this_property": ["r²SCAN single point with band energies, 3 runs (4 atoms, 9×9×9 k-mesh): from 5 s (bands at 45 k-points) to 27 s (bands at 320 k-points) on 4 vCPUs, summing to 45 s.", "BoltzTraP2, band interpolation and Boltzmann transport, 2 runs (4 atoms, 3 bands): 4 s (104 irreducible k-points) and 5 s (45 irreducible k-points) on 4 vCPUs (AMD EPYC).", "Together these used 3.6 vCPU-minutes."]}}